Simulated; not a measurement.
{"formula": "PrNiC2", "space_group": "Amm2", "property": "orbital make-up of the electronic states", "method": {"name": "r²SCAN, with Löwdin's projections of the states", "program": "our DFT code", "known_error": "In our tests on 61 crystals, our DFT code and VASP agreed within 0.05 eV on a centre and 1 point on a share nine times in ten, but another choice of orbitals often changes a share by 10 to 60% of itself, and typically moves a centre by 0.1 eV, or by 0.3 for an early metal's d and 0.7 for a metal's p."}, "notes": ["Our DFT code projects the states on free atoms' orbitals, made orthogonal by Löwdin's method, and our own script averages over energy, so counts and shares are approximate.", "A shell's centre is the mean energy of the middle 80% of its filled states, over all its element's atoms, and its marks are the means around their 10% and 90% points. Its count includes its share of the bonds, so a formally empty shell has one too.", "Energies are from the Fermi level, and states are counted down to −12 eV, or −17 for Pr 5d and C 2p. A shell may have gaps between its marks, so its centre is a mean and needn't be a level. Weight in a distant band can pull a mark far out, and the centre too.", "Densities of states are of both spins, and are converged to about 5%, except beside narrow peaks and in dips. Those at the Fermi level are averaged over about 0.1 eV, so beside a steep edge they take in its tail.", "The rest of the states lies in shells that aren't named, such as most elements' outer s, or in no orbital, as between the atoms. Most metals' empty p shells aren't projected on, so their neighbours' counts and shares take in part of that weight.", "The d shell of Pr is wide enough to take in part of the neighbours' states, so its weight in the filled states and at the Fermi level can be too high.", "The remaining notes are on the crystal's structure and ground state.", "Pr is calculated as trivalent, with its 4f electrons held in the core, so their moment and levels are left out. Its PAW file is pslibrary's, regenerated with an added f projector that was set by agreement with VASP."], "structure": {"cell": {"a": 3.919, "b": 4.517, "c": 6.108}, "sites": [["Pr", "2a", 0, 0, 0], ["Ni", "2b", 0.5, 0, 0.3881], ["C", "4e", 0.5, 0.1501, 0.6976]], "relaxed_in": "r²SCAN", "starting_structure": "a calculated one from the Materials Project"}, "values": {"filled_shells": {"Pr 5d": {"electrons_per_atom": 2.1, "centre_eV": -3.46, "lower_mark_eV": -9.3, "upper_mark_eV": -0.3}, "Ni 3d": {"electrons_per_atom": 8.7, "centre_eV": -2.59, "lower_mark_eV": -4.9, "upper_mark_eV": -1.4}, "C 2p": {"electrons_per_atom": 3.2, "centre_eV": -5.31, "lower_mark_eV": -10.1, "upper_mark_eV": -1.9}}, "states_at_the_fermi_level_per_eV_per_atom": 0.41, "mean_states_per_eV_per_atom_in_ranges_from_the_fermi_level": {"−1.5 to 0 eV": 0.35, "−0.3 to 0 eV": 0.38, "0 to 0.3 eV": 0.39, "0 to 1.5 eV": 0.34}, "shares_at_the_fermi_level_percent": {"Pr 5d": 46, "Ni 3d": 23, "C 2p": 22, "the rest": 8}, "states_at_the_fermi_level_per_eV_per_atom_of_its_element": {"Pr 5d": 0.76, "Ni 3d": 0.39, "C 2p": 0.18}}, "ground_state": {"method": "r²SCAN", "program": "our DFT code", "energy_above_hull_meV_per_atom": 0, "magnetic_order_without_4f_moments": "none"}, "notes_on_the_results": {"notes": ["Within 1.5 eV of the Fermi level the density of states, per eV and atom and averaged over about 0.1 eV, is highest (0.77) at −1.45 eV. Within 1.5 eV of the Fermi level it is lowest (0.17) at −0.95 eV."]}, "run_times": {"this_property": ["Our DFT code, r²SCAN single point with density of states (4 atoms, 900 k-points, 5,508-point k-mesh for the density of states): 48 s on 4 vCPUs (AMD EPYC)."]}}